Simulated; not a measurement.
{"formula": "RbGeVTe3", "space_group": "P2_1/m", "property": "magnetic ordering temperature, exchange couplings and magnons", "method": {"name": "r²SCAN+rVV10 fit to collinear orders' energies, with a classical Monte Carlo", "program": "The DFT code and UppASD 6.0.2", "known_error": "On insulators in our tests, it came within a quarter of the measured ordering temperature for 8 of 17, and was mostly too high."}, "notes": ["These values belong to the calculated collinear order, which may well not be the real one, and another order would have others.", "The couplings are from the energies of collinear orders, with the relaxed crystal held. 12 runs were made, in cells of up to 24 atoms. The k-meshes have 30 to 60 points.", "The Curie–Weiss temperature is much rougher than an ordering temperature, and can have the wrong sign where couplings compete.", "A coupling's neighbours are the number of such pairs that an atom of its first site has, on average.", "With the same couplings, quantum spins S would have mean-field and Curie–Weiss temperatures (S + 1)/S times as large as these classical ones.", "The values leave out spin–orbit coupling.", "The remaining notes are on the crystal's structure and ground state.", "r²SCAN+rVV10 can choose the wrong magnetic order, or give one to a crystal that really has none."], "caution": "Some of these results are doubtful; see the notes after them.", "structure": {"cell": {"a": 9.137, "b": 4.067, "c": 11.12, "beta": 113.21}, "sites": [["Rb", "2e", 0.0656, 0.25, 0.2776], ["Ge", "2e", 0.4323, 0.25, 0.5493], ["V", "2e", 0.5243, 0.25, 0.1319], ["Te", "2e", 0.2864, 0.25, 0.8978], ["Te", "2e", 0.6404, 0.25, 0.7943], ["Te", "2e", 0.7484, 0.25, 0.4063]], "relaxed_in": "r²SCAN+rVV10", "starting_structure": "a calculated one from the Alexandria database"}, "values": {"curie_temperature_K": 147, "mean_field_temperature_K": 911, "curie_weiss_temperature_K": 911, "model_keeps_the_order": true, "magnon_bandwidth_meV": 397, "mean_spins_with_what_they_induce_μB": {"V": 2.0}, "chief_couplings": [{"pair": "V–V", "distance_Å": 3.45, "neighbours": 2, "J_meV": 96.9}, {"pair": "V–V", "distance_Å": 4.07, "neighbours": 2, "J_meV": 18.5}, {"pair": "V–V", "distance_Å": 8.61, "neighbours": 2, "J_meV": 2.4}]}, "ground_state": {"method": "r²SCAN+rVV10", "program": "dft", "energy_above_hull_meV_per_atom": 42, "magnetic_order": "ferromagnetic", "kind_of_order_is_decided_in_this_method": false}, "notes_on_the_results": {"notes": ["They are fitted to E = −Σ J e·e over pairs of unit vectors, so a positive J favours parallel spins. There are 4 couplings, out to 9.1 Å, which take in those of longer bonds. Of the couplings, 1 is too small to tell from none, and taken as none. The fit has no separate term for one bond within that reach, at 6.71 Å, so its coupling is either missing or taken in by others. The fit misses the energies by 1.2 meV per spin, where those energies span 200 meV per spin.", "All of one atom's couplings add up to: V +235 meV.", "In the model this order is stable against every small turn, so no spiral, canting or other order lies lower.", "In one direction its order has next to no stiffness, since its layers or chains are hardly coupled or since couplings cancel, and a lone layer or chain of such spins never quite orders. So the Monte Carlo's figure is only an estimate: the temperature at which the order spreads across the finite sample that was simulated, or across one of its layers. Whether and where the real crystal orders would depend on its anisotropy and on quantum fluctuations, which are left out.", "The magnons are from linear spin-wave theory without anisotropy, and some spins twist almost freely, at least in one direction, so no stiffness is given for the long waves.", "The remaining notes are on the crystal's structure and ground state.", "The magnetic order is undecided, since the lowest states are too close to rank with confidence.", "Calculated moments can open a gap as narrow as this crystal's in one that is really a metal, as r²SCAN's do in TaSe₂, though a real gap may also be wider."]}, "run_times": {"this_property": ["r²SCAN+rVV10 single point, 12 runs (spin-polarised): from 14 s to 77 s (both of those: 24 atoms, 30 k-points) on 16 vCPUs (Intel Xeon), summing to 7.1 min.", "UppASD, classical Heisenberg Monte Carlo temperature scan with the model's ground state and spin waves (2 spins and 6 couplings per cell, supercells of some thousands of spins): 21 s on 16 vCPUs (AMD EPYC).", "Together these used 2.0 vCPU-hours."]}}